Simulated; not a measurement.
{"formula": "SrGeO3", "space_group": "Pm-3m", "property": "a first look at the mean thermal expansion and, from orthorhombic up, each axis's", "method": {"name": "quasi-harmonic phonons in a learned potential, starting from the crystal as relaxed in r²SCAN", "program": "the learned potential PET-MAD", "settings": {"potential": "PET-MAD"}, "run_in": "PET-MAD", "by_quantity": ["bulk modulus: PET-MAD, Reuss's bound at 300 K, on a structure that the potential relaxed and DFT didn't", "Grüneisen parameter, linear thermal expansion: PET-MAD, quasi-harmonic to first order, on a structure that the potential relaxed and DFT didn't, at 300 K", "heat capacity: PET-MAD, quasi-harmonic to first order, at constant pressure, on a structure that the potential relaxed and DFT didn't, at 300 K", "mean linear thermal expansion: PET-MAD, quasi-harmonic to first order, on a structure that the potential relaxed and DFT didn't"], "in_general": "The potential, not DFT, relaxes the crystal, whose phonons are calculated with it pulled and pushed. Grüneisen's relation gives the expansion, at the volume of 0 K. A potential's phonons can change erratically with strain. Which axis expands most is often wrong. The potential gives the forces and stresses. Our own scripts relax the crystal and take its compliance and force constants by finite differences, phonopy interpolates those, and the scripts sum over the modes.", "caveats": ["This first-order formula was chosen here over the full quasi-harmonic one because it matched measured expansions better, and this crystal may have been among those compared."]}, "structure": {"cell": {"a": 3.803}, "sites": [["Sr", "1a", 0, 0, 0], ["Ge", "1b", 0.5, 0.5, 0.5], ["O", "3c", 0, 0.5, 0.5]], "relaxed_in": "r²SCAN", "starting_structure": "a measured one from the Crystallography Open Database"}, "values": {"mean_linear_thermal_expansion_at_300_K_by_a_learned_potential_in_10⁻⁶/K": 11.5, "mean_linear_thermal_expansion_from_300_to_1000_K_by_a_learned_potential_in_10⁻⁶/K": 13.3, "mean_Grüneisen_parameter_at_300_K_by_a_learned_potential": 2.08, "thermal_pressure_coefficient_at_300_K_by_a_learned_potential_in_MPa/K": 6.18, "Reuss_bulk_modulus_at_300_K_by_a_learned_potential_in_GPa": "175.5 (and 187.2 at 0 K without vibrations)", "heat_capacity_at_constant_pressure_at_300_K_by_a_learned_potential_in_J/(K·mol_of_atoms)": 20.4, "thermal_expansion_along_a_at_300_K_by_a_learned_potential_in_10⁻⁶/K": 11.5, "thermal_expansion_along_b_at_300_K_by_a_learned_potential_in_10⁻⁶/K": 11.5, "thermal_expansion_along_c_at_300_K_by_a_learned_potential_in_10⁻⁶/K": 11.5}, "notes_on_the_results": {"notes": ["Thermal expansion, quasi-harmonic to first order, in the learned potential PET-MAD, which learned r²SCAN. The potential itself relaxed the crystal, to 11.04 Å³ per atom, and every value here is for that structure, which DFT didn't relax. The phonons are on a dense mesh, with the crystal pulled and pushed a little. It leaves out electrons, spins, defects, melting and other changes of phase, and any anharmonicity beyond the modes' shift with strain.", "At 300 K the mean linear coefficient is 11.5 × 10⁻⁶/K. The mean coefficient is 4.9 at 100 K, 9.4 at 200 K, 12.5 at 400 K, 13.1 at 500 K, 13.6 at 700 K, 13.9 at 1000 K and 14.1 at 1300 K, and averages 13.3 from 300 to 1000 K. The modes and the stiffness are kept as at 0 K, so a real crystal's coefficient usually rises further when hot.", "At 300 K the coefficient is the mean Grüneisen parameter, 2.08, times the heat capacity, 2.98 J/(K cm³), over three times the bulk modulus, 179.9 GPa by Reuss's bound, all at the volume that zero-point motion gives at 0 K. The first two multiply to the thermal pressure coefficient, by which the pressure rises at fixed volume: 6.18 MPa/K.", "The lowest third of the modes, at 153 cm⁻¹ on average and with 56% of their kinetic energy on Sr, have a Grüneisen parameter of 2.24, and add 4.9 × 10⁻⁶/K to the mean coefficient. For the middle third (295 cm⁻¹, 62% on O) those are 1.93 and 3.8, and for the highest (533 cm⁻¹, 93% on O) 2.03 and 2.8.", "Zero-point motion changes the static crystal's volume by +0.98%, and warming to 300 K by a further +0.60%. That takes the bulk modulus from the static crystal's 187.2 GPa to 175.5. The heat capacity at 300 K is 20.0 J/(K·mol of atoms) at constant volume, and 20.4 at constant pressure."]}, "run_times": {"this_calculation": ["The learned potential PET-MAD, relaxation (5 atoms): 12 s on 4 vCPUs (Intel Xeon).", "The learned potential PET-MAD, relaxation, and quasi-harmonic phonons in supercells (5-atom unit cell): 49 s on 4 vCPUs (Intel Xeon).", "Together these used 4.1 vCPU-minutes."]}}